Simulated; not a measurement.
{"property": "XPS core-level shifts at a defect", "host": "wurtzite ZnO", "formula": "ZnO", "space_group": "P6_3mc", "defect": "an interstitial H", "symbol": "H_i(+1)", "charge": 1, "series": ["Core-level shifts of the host's atoms around an interstitial guest in wurtzite ZnO"], "method": "Every value is calculated by DFT, and not measured, in the plane-wave PAW program VASP 6.6.1. The cell has 140 sites, on a lattice from r²SCAN in our DFT code, with one mean-value k-point, a cutoff of 410 eV, a finer grid for the density than usual and the PAW files H, O and Zn. The start is the lowest state of this charge in an earlier search of many sites, shapes and spins, in r²SCAN and HSE06. Its relaxation is in the meta-GGA r²SCAN, as a closed shell. That state's bonds, charges and core levels are used to choose at most three atoms, within 5.5 Å of the defect. On that structure, r²SCAN, the screened hybrid HSE06 and the GGA PBEsol give each one's binding energy as the difference of two total energies (ΔSCF), without and with a whole core hole. Its electron leaves the cell, the valence electrons relax, and the atoms and the other core electrons are held. The hole has no spin, and there is no spin–orbit coupling. Such an energy holds a constant of the PAW file, so only its shift is given, from a reference in the same supercell. Our own code aligns each cell with the perfect one by its far atoms' core levels, and takes out the potential of a charged defect's images, as Kumagai and Oba's point charges (Phys. Rev. B 89, 195205) in the crystal's calculated static permittivity. Bader charges are from critic2, with the smooth valence density summed in the whole density's basins, so they can differ from all-electron ones. The warm-ups start from neutral atoms' density, which in a charged cell draws a harmless warning from VASP's mixer (BRMIX).", "definitions": "A positive shift is to a higher binding energy. It's that between two peaks of one sample, with one Fermi level, in the limit of few defects. A defect that moves the Fermi level also moves all the peaks together, which isn't counted. A charged defect's own potential is counted, with no screening by free carriers or by a nearby defect of the other sign. The initial-state part is from the Kohn–Sham core level in the ground state, and the screening part is the rest, which is negative where the electrons screen the hole better than at the reference. The final state is the one that an SCF with a closed shell reached, and there are no satellites, widths or intensities. Few atoms lie beside a dilute defect, so a shift doesn't show that its peak could be seen. A small v is a vacancy.", "lab_check": "This method missed its lab check, whose mark was a mean miss of 25%. On 36 shifts of a host's atom with one or two known bonds changed, r²SCAN's mean miss was 0.63 eV, or 56% of the measured shifts' mean size (59% in HSE06 and 52% in PBEsol). Of the 34 that were measured at 0.3 eV or more, it gave 33 the right sign and 1 almost no shift, but it gave the smaller shift of Si–H in silicon the wrong sign. All are lines of O, C, Si, Ge or As, so no metal's line was checked, and none was measured at a lone defect in a bulk crystal. They are of the same bond at a surface, at an interface or in a film, where its strain, screening and charge differ. Our shift was too large in 13 of the 14 where our defect was charged (mostly O–H), and too small in 15 of the 22 where it was neutral. On 6 shifts between two forms of a guest, mostly in heavily doped or implanted samples, r²SCAN's mean miss was 2.55 eV (89%), with every sign right. Most of that miss is from two shifts in SiO₂ between forms of opposite charge, which it made about 2.5 times too large.", "known_error": "In our tests in r²SCAN, a cell about twice as large moved 35 shifts at 16 charged defects by a mean 0.02 eV (1.5% of their mean size) and at most 0.08, and 12 shifts at 6 neutral ones by a mean 0.04 eV (6%) and at most 0.15, at a deep defect in silicon. A cutoff of 600 eV with harder PAW files for the light elements moved 20 shifts by a mean 0.01 eV (0.7%). Like atoms' core levels in the perfect cells differ by up to 0.04 eV, and mostly by under 0.01, so a shift of under 0.1 eV means little. Searching 61 defects again, with three times the random moves, found a lower state at 7 of their 183 stable charges (4%).", "notes": ["H has no core level.", "In the lab check, r²SCAN gave this defect's O with 1 H at 0.97 Å and 3 Zn at 2.05 Å a 1s shift of +2.38 eV from the host's mean line."], "lines": [{"line": "O 1s", "atom": "O2", "which": "an O that is bonded to H, and is on or near a site of its own, 1.0 Å from the nearest part of the defect", "neighbours_in_r²SCAN": "1 H at 0.97 Å and 3 Zn at 2.05 Å", "Bader_charge_in_r²SCAN_e": -1.27, "against": "the line of O in the perfect crystal", "shift_eV": {"r²SCAN": 2.38, "HSE06": 2.5, "PBEsol": 2.13}, "agreement_between_methods": "The three methods agree on the sign. They span 0.37 eV, or 16% of their mean size.", "parts_in_r²SCAN_eV": {"initial_state": 1.69, "screening": 0.69}, "alignment_and_images_included_in_r²SCAN_eV": 0.36, "reference_sites_in_r²SCAN": [{"neighbours": "4 Zn at 1.97 to 1.98 Å", "Bader_charge_e": -1.27}]}, {"line": "Zn 2p", "atom": "Zn3", "which": "the Zn whose bonds the defect changes most, or one of several such, which is on or near a site of its own, 2.1 Å from the nearest part of the defect", "neighbours_in_r²SCAN": "4 O at 1.91 to 2.26 Å and 3 Zn at 2.74 Å", "Bader_charge_in_r²SCAN_e": 1.22, "against": "the line of Zn in the perfect crystal", "shift_eV": {"r²SCAN": 1.1, "HSE06": 1.13, "PBEsol": 1.05}, "agreement_between_methods": "The three methods agree on the sign. They span 0.08 eV, or 7% of their mean size.", "parts_in_r²SCAN_eV": {"initial_state": 1.36, "screening": -0.26}, "alignment_and_images_included_in_r²SCAN_eV": 0.36, "reference_sites_in_r²SCAN": [{"neighbours": "4 O at 1.97 to 1.98 Å", "Bader_charge_e": 1.27}]}], "structure_in_r²SCAN": {"shape": "One H lies between the sites, with 1 O at 0.97 Å. Of the host's other atoms, these have drawn apart: Zn–O from 1.98 to 3.04 Å.", "largest_force_eV_per_Å": 0.03, "triplet_above_the_closed_shell_at_this_structure_and_k_point_eV": 2.04, "nearest_and_most_shifted_atoms": {"columns": "atom, x, y and z (Å from the defect's middle), Bader charge (e), and initial-state shift (eV; O 1s and Zn 2p) from its own site in the perfect crystal, or for one of the defect's own atoms from its reference", "rows": ["H1 0.000 0.000 0.000 +0.58 –", "O2 -0.003 -0.019 0.968 -1.27 +1.69", "Zn3 -0.004 -0.028 -2.072 +1.22 +1.36", "Zn4 1.719 0.975 1.467 +1.28 +0.60", "Zn5 -1.726 0.974 1.464 +1.28 +0.60", "Zn6 -0.005 -2.009 1.449 +1.28 +0.59", "O7 1.641 0.930 -1.911 -1.27 +0.59", "O8 -1.651 0.930 -1.913 -1.27 +0.57", "O9 -0.004 -1.932 -1.918 -1.27 +0.57", "O10 1.607 2.776 0.746 -1.27 +0.40", "O11 -1.615 2.776 0.745 -1.27 +0.40", "O12 3.219 -0.025 0.741 -1.27 +0.41", "O13 -3.228 -0.025 0.741 -1.27 +0.41", "O14 1.611 -2.822 0.735 -1.27 +0.40", "O15 -1.621 -2.821 0.737 -1.27 +0.40", "Zn16 1.610 2.789 -1.229 +1.28 +0.34", "O17 -0.004 -0.022 -4.332 -1.30 +0.69", "Zn18 1.723 0.977 -3.941 +1.26 +0.62", "Zn19 -1.732 0.978 -3.943 +1.26 +0.62", "Zn20 -0.005 -2.019 -3.951 +1.26 +0.61"]}, "primitive_cell_Å": ["3.2354 0.0000 0.0000", "-1.6177 2.8020 0.0000", "0.0000 0.0000 5.2115"], "supercell_matrix": [[2, 4, -1], [1, -3, -1], [-4, -3, -1]], "nearest_image_Å": 12.4}, "run_times": ["r²SCAN relaxation in VASP, with core levels and a triplet's single point (141 atoms): 843 s on 16 vCPUs (AMD EPYC).", "r²SCAN relaxation of the perfect cell in VASP, with core levels (140 atoms): 606 s on 16 vCPUs (AMD EPYC).", "r²SCAN single point in VASP, and its Bader charges in critic2, 2 runs (140 to 141 atoms): 486 to 525 s each on 16 vCPUs (AMD EPYC).", "r²SCAN single points without a core hole and with each, in VASP, from a semilocal warm-up, 3 runs (140 to 141 atoms): 648 to 1,707 s each on 16 vCPUs (AMD EPYC).", "HSE06 single point without a core hole, in VASP, from a semilocal warm-up, 2 runs (140 to 141 atoms): 999 to 1,383 s each on 16 vCPUs (Intel Xeon).", "HSE06 single point with a core hole, in VASP, from a semilocal warm-up, 4 runs (140 to 141 atoms): 1,057 to 1,996 s each on 16 vCPUs (AMD EPYC, Intel Xeon).", "PBEsol single points without a core hole and with each, in VASP, from a semilocal warm-up, 3 runs (140 to 141 atoms): 512 to 560 s each on 16 vCPUs (AMD EPYC).", "PBEsol single point without a core hole, in VASP, from a semilocal warm-up (140 atoms): 241 s on 16 vCPUs (AMD EPYC)."]}